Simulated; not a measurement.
{"formula": "Ta2Ni3Si", "space_group": "R-3m", "property": "orbital make-up of the electronic states", "method": {"name": "r²SCAN, with Löwdin's projections of the states", "program": "our DFT code", "known_error": "In our tests on 61 crystals, our DFT code and VASP agreed within 0.05 eV on a centre and 1 point on a share nine times in ten, but another choice of orbitals often changes a share by 10 to 60% of itself, and typically moves a centre by 0.1 eV, or by 0.3 for an early metal's d and 0.7 for a metal's p."}, "notes": ["Our DFT code projects the states on free atoms' orbitals, made orthogonal by Löwdin's method, and our own script averages over energy, so counts and shares are approximate.", "A shell's centre is the mean energy of the middle 80% of its filled states, over all its element's atoms, and its marks are the means around their 10% and 90% points. Its count includes its share of the bonds, so a formally empty shell has one too.", "Energies are from the Fermi level, and states are counted down to −12 eV, or −17 for Ta 5d and Si 3p. A shell may have gaps between its marks, so its centre is a mean and needn't be a level. Weight in a distant band can pull a mark far out, and the centre too.", "Densities of states are of both spins, and are converged to about 5%, except beside narrow peaks and in dips. Those at the Fermi level are averaged over about 0.1 eV, so beside a steep edge they take in its tail.", "The rest of the states lies in shells that aren't named, such as most elements' outer s, or in no orbital, as between the atoms. Most metals' empty p shells aren't projected on, so their neighbours' counts and shares take in part of that weight.", "These states are calculated without spin–orbit coupling, which would split Ta 5d.", "The remaining notes are on the crystal's structure and ground state.", "r²SCAN can give a metal moments that are too large, or that the real one lacks, and can choose the wrong order."], "values": {"filled_shells": {"Ta 5d": {"electrons_per_atom": 4.1, "centre_eV": -2.55, "lower_mark_eV": -5.7, "upper_mark_eV": -0.4}, "Ni 3d": {"electrons_per_atom": 8.7, "centre_eV": -2.59, "lower_mark_eV": -4.3, "upper_mark_eV": -1.0}, "Si 3p": {"electrons_per_atom": 3.1, "centre_eV": -4.65, "lower_mark_eV": -7.0, "upper_mark_eV": -1.3}}, "states_at_the_fermi_level_per_eV_per_atom": 0.49, "mean_states_per_eV_per_atom_in_ranges_from_the_fermi_level": {"−1.5 to 0 eV": 1.04, "−0.3 to 0 eV": 0.76, "0 to 0.3 eV": 0.42, "0 to 1.5 eV": 0.59}, "shares_at_the_fermi_level_percent": {"Ta 5d": 42, "Ni 3d": 38, "Si 3p": 6, "the rest": 13}, "states_at_the_fermi_level_per_eV_per_atom_of_its_element": {"Ta 5d": 0.63, "Ni 3d": 0.38, "Si 3p": 0.18}}, "structure": {"cell": {"a": 4.819, "c": 11.47}, "sites": [["Ta", "6c", 0, 0, 0.3753], ["Ni", "9d", 0.5, 0, 0.5], ["Si", "3a", 0, 0, 0]], "relaxed_in": "r²SCAN", "starting_structure": "a calculated one from the Alexandria database"}, "ground_state": {"method": "r²SCAN", "program": "our DFT code", "energy_above_hull_meV_per_atom": 14, "magnetic_order": "ferromagnetic"}, "notes_on_the_results": {"notes": ["Within 1.5 eV of the Fermi level the density of states, per eV and atom and averaged over about 0.1 eV, is highest (1.55) at −1.30 eV. Within 1.5 eV of the Fermi level it is lowest (0.30) at the upper end of that range."]}, "run_times": {"this_property": ["Our DFT code, r²SCAN single point with density of states (6 atoms, 9×9×9 k-mesh, 17×17×17 k-mesh for the density of states, spin-polarised): 26 s on 16 vCPUs (Intel Xeon)."]}}